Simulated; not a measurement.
{"formula": "Ca2Al2Sn2O9", "space_group": "Pbcn", "property": "point defect", "of": {"defect": "interstitial H"}, "method": {"name": "HSE06 supercell at one k-point, with the atoms held where r²SCAN left them after a search in PBEsol, and corrected for its size", "program": "VASP 6.6.1, with our DFT code for the band gap and the permittivities, and pydefect 0.10.1 for the correction", "known_error": "Hydrogen's levels were 0.09 eV from measured ones on average in eight semiconductors, though in wide gaps it came out deep where a shallow state is also seen."}, "notes": ["Charges from +1 to −1 were calculated, in a supercell of 120 atoms whose images lie 10.5 Å apart. There, at one mean-value k-point, away from Γ, VASP relaxed eleven defect structures with PBEsol, and then, with r²SCAN, the best at each charge that the defect held. A relaxation stops, often at its first step in the second functional, once it is predicted to gain under 4 meV more in the first or 8 meV in the second, and that gain is counted. One that runs out of steps may have up to 50 meV left. The size correction (after Kumagai and Oba) uses a static permittivity of 9.0 to 9.9 by axis.", "VASP then ran HSE06 on three of the defect's structures and on the perfect cell, with the atoms held. Those are the states that were stable in r²SCAN or might become so, and the hybrid hasn't tested any other charge. The valence-band top is the perfect cell's highest level, moved by r²SCAN's step from its k-point to the true top, and the gap of 4.8 eV is HSE06's by our DFT code. These values leave out spin–orbit coupling, which hardly changes the ground state's gap.", "Only its likeliest places were calculated, so a lower one may have been missed. Only the nearest neighbours are listed, so longer bonds may be left out.", "The remaining notes are on the crystal's structure and ground state.", "The gap in r²SCAN is typically 20 to 30% too narrow, by our tests."], "caution": "Some of these results are doubtful; see the notes after them.", "structure": {"cell": {"a": 8.995, "b": 5.5, "c": 14.914}, "sites": [["Ca", "8d", 0.0669, 0.1376, 0.1459], ["Al", "8d", 0.1568, 0.3093, 0.5286], ["Sn", "8d", 0.1554, 0.3661, 0.834], ["O", "4c", 0, 0.4732, 0.25], ["O", "8d", 0.0146, 0.2279, 0.9259], ["O", "8d", 0.1618, 0.3089, 0.4095], ["O", "8d", 0.1674, 0.0353, 0.7723], ["O", "8d", 0.2271, 0.4199, 0.0717]], "relaxed_in": "r²SCAN", "starting_structure": "a measured one from the Crystallography Open Database"}, "values": {"host_band_gap_eV": 4.84, "stable_charges": null, "transition_levels": [{"charges": "+1/-1", "above_valence_band_eV": null, "below_conduction_band_eV": null}]}, "ground_state": {"method": "r²SCAN", "program": "our DFT code", "energy_above_hull_meV_per_atom": 0, "magnetic_order": "none"}, "notes_on_the_results": {"notes": ["As the Fermi level rises through the gap, the defect's charge seems to go from +1 to −1. (+1/−1) isn't settled: at a charge of 0, not every starting structure settled in the search for a distortion that traps its electron. Whatever that state's energy, the charges +1 and −1 cross 4.71 eV above the valence-band top and 0.12 eV below the conduction-band bottom, so the donor level is at least that deep. The charge of −1 may not be stable at all, since the state at a charge of 0 may lie lower.", "Counting from the valence-band top, the study from r²SCAN's energies, in the same gap, has (+1/−1) unsettled at 4.62 eV.", "At a charge of +1, it has 1 O at 0.98 Å. At a charge of −1, it has 1 Sn at 1.81 Å, 1 Al at 2.19 Å and 1 Ca at 2.26 Å, and one O atom has moved 0.7 Å away from it.", "Not every starting structure settled in the search for a distortion that traps an electron at a charge of +1, so a lower state at a charge of 0 may have been missed.", "These further numbers aren't settled. By HSE06's own states, at +1, 0 and −1, (+1/0) lies 1.03 eV inside the conduction band.", "HSE06 often makes so wide a gap too narrow, by a few tenths of an eV or, in the widest, by over 2 eV, so levels may lie further from one edge or both than is given, and one just inside the true gap may be missed."]}, "run_times": {"this_property": ["Our DFT code, HSE06 single point with band energies (60 atoms, 8 k-points, bands at 1 k-point): 2.9 min on 32 vCPUs (Intel Xeon).", "Our DFT code, r²SCAN single point with band energies (60 atoms, 30 k-points, bands at 4 k-points): 17 s on 16 vCPUs (Intel Xeon).", "Our DFT code, r²SCAN DFPT Γ-point phonons, permittivity and Born charges with their ground state (60 atoms, 12 k-points, further k-points of its own for the field's response): 10 s on one H100 GPU.", "pydefect, finite-size charge corrections, 19 runs: 2 to 5 s each on 4 vCPUs (AMD EPYC), summing to 50 s.", "Its runs, timed or not, include those on the perfect crystal, and the semilocal search for the defect's structures."]}}